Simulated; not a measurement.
{"formula": "Zr2Ni2InBi", "space_group": "I-42d", "property": "piezoelectric response", "method": {"name": "r²SCAN, from the Berry phases and stresses of strained cells, the Born charges and the vibrations at Γ, at 0 K", "program": "dft", "known_error": "In our tests of r²SCAN on three crystals like wurtzite, d₃₃ was 2 to 20% from the measured one, and a soft crystal's coefficients, or those whose electrons' and atoms' parts largely cancel, can be much further off."}, "notes": ["The coefficients are the independent ones of one domain, in Voigt's notation, with x along a and y in the plane of a and b. e is for a held strain, and d for a free crystal. Both change sign in the inverted crystal.", "The values leave out spin–orbit coupling.", "The remaining notes are on the crystal's structure and ground state.", "Without spin–orbit coupling, the gap in r²SCAN of a compound of Pb, Bi or Po can be far wider than the real one, as it is in PbTe and Bi₂Te₃."], "structure": {"cell": {"a": 6.171, "c": 12.371}, "sites": [["Zr", "8c", 0, 0, 0.2443], ["Ni", "8d", 0.2502, 0.25, 0.125], ["In", "4a", 0, 0, 0], ["Bi", "4b", 0, 0, 0.5]], "relaxed_in": "r²SCAN", "starting_structure": "a calculated one from the Open Quantum Materials Database"}, "values": {"largest_longitudinal_e_C_per_m2": 0.27, "largest_longitudinal_d_pC_per_N": 2.2, "largest_shear_d_pC_per_N": 3.8, "size_of_hydrostatic_d_pC_per_N": 0.0, "largest_longitudinal_g_mV_m_per_N": 9.1, "largest_thickness_coupling_k2_percent": 0.2, "largest_shear_thickness_coupling_k2_percent": 0.4, "largest_clamped_film_e31f_C_per_m2": 0.29, "largest_harvesting_figure_GPa": 0.34, "e_C_per_m2": {"e14": 0.24, "e36": 0.24}, "d_pC_per_N": {"d14": 3.8, "d36": 3.8}, "elastic_constants_GPa": {"C11": 235, "C12": 66.2, "C13": 65.5, "C33": 228, "C44": 63.0, "C66": 63.4}}, "ground_state": {"method": "r²SCAN", "program": "dft", "energy_above_hull_meV_per_atom": 0, "magnetic_order": "none"}, "notes_on_the_results": {"notes": ["The longitudinal e is largest in size along (x, y, z) = (0.58, 0.58, 0.58), at +0.27 C/m². Of that, +0.09 comes from the electrons with the atoms held, and +0.18 from the atoms' shifts.", "A plate's most nearly longitudinal thickness vibration has a coupling k² of up to 0.2%, with the plate's normal along (x, y, z) = (0.58, 0.58, 0.58). Along it, the static permittivity with the cell held is 27.0, and the stiffness against stretching is 206 GPa. A shear thickness vibration's k² is up to 0.4%, with the normal along the lattice's [110]. Its motion is along (x, y, z) = (0.00, 0.00, 1.00), with an e of 0.24 C/m² in size and a stiffness at zero field of 63.0 GPa. The static permittivity along that normal is 27.0.", "In a film that its substrate holds in the plane, the transverse coefficient e₃₁,f, which is the charge on its faces for a stretch in the plane, is up to 0.29 C/m² in size, with the film's normal along (x, y, z) = (0.41, 0.41, 0.82). With that normal, e₃₁,f is −0.29 C/m² for a stretch along (x, y, z) = (0.71, −0.71, 0.00), against −0.08 for one across that. Of the −0.29, −0.09 comes from the electrons with the atoms held, and −0.20 from the atoms' shifts, to which the vibration at 213 cm⁻¹ (82% Ni, by kinetic energy) gives −0.12. The harvesting figure e₃₁,f²/ε is up to 0.34 GPa, with the normal along (x, y, z) = (0.41, 0.41, 0.82), where the film's relative permittivity is 27.0.", "In size, the largest longitudinal d is 2.2 pC/N, along (x, y, z) = (0.58, 0.58, 0.58). The largest voltage coefficient g of a plate with electrodes on its faces, which is d over the free crystal's permittivity, both along its normal, is 9.1 mV m/N, along (x, y, z) = (0.58, 0.58, 0.58). The largest shear coefficient of any cut is 3.8 pC/N in size, with the field along a, and the shear in the plane normal to the field. The crystal isn't polar, so an equal pressure on all sides gives no polarisation."]}, "run_times": {"this_property": ["r²SCAN DFPT Γ-point phonons, permittivity and Born charges with their ground state (12 atoms, 144 k-points, further k-points of its own for the field's response): 3.0 min on 16 vCPUs (Intel Xeon).", "r²SCAN single point with Berry-phase polarisation (12 atoms, 8×8×8 k-mesh): 51 s on 4 vCPUs (Intel Xeon).", "r²SCAN single point with Berry-phase polarisation, 4 runs (12 atoms, 8×8×8 k-mesh): 25 to 60 s each on 16 vCPUs (Intel Xeon), summing to 2.8 min.", "Together these used 96 vCPU-minutes."]}}